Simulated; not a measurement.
{"formula": "Sr6In2N", "space_group": "Fm-3m", "property": "optical response and colour of a metal", "method": {"name": "r²SCAN", "program": "dft", "known_error": "In our tests on 21 metals, its reflectance near 633 nm missed the measured one by 4 percentage points in the median, but by 19 to 28 in copper, TiN and AuAl₂, and in an earlier test by 38 in VN."}, "notes": ["The spectrum is that of independent particles, without local fields or spin–orbit coupling. The free electrons' damping isn't calculated, but taken as 0.1 eV. The transitions between bands are smeared by 0.1 eV, and their lifetimes, which would smooth peaks and dips, are left out.", "A reflectance is a flat surface's at normal incidence, and the colour is that of its mirror reflection in daylight. They and ε are means over polarisations. The film is free-standing and has that mean ε, and the sunlight is AM1.5G. The sphere is far smaller than the wavelength, and a value for a range is a mean over photon energy. The dip is the lowest clear local minimum from 390 to 750 nm, and its place is only rough.", "These are the figures of the magnetic order that is given, and can change much with that order. The plasma energy and colour can be far off if the moments are false.", "The lowest plasmon is taken as the first energy at which ε₁ rises through zero with an ε₂ under 2, or under 5 if that zero is sharp. The strongest peak of energy loss can lie far higher.", "The remaining notes are on the crystal's structure and ground state.", "r²SCAN can give a metal moments that are too large, or that the real one lacks, and can choose the wrong order."], "structure": {"cell": {"a": 10.749}, "sites": [["Sr", "24e", 0.2374, 0, 0], ["In", "8c", 0.25, 0.25, 0.25], ["N", "4a", 0, 0, 0]], "relaxed_in": "r²SCAN", "starting_structure": "a calculated one from the Alexandria database"}, "values": {"unscreened_plasma_energy_of_free_electrons_eV": 2.75, "lowest_plasmon_eV": 7.88, "interband_onset_eV": null, "reflectance_percent": {"450 nm": 39, "550 nm": 41, "633 nm": 48, "650 nm": 49}, "permittivity_at_633_nm": {"ε1": -0.87, "ε2": 13}, "dip_in_reflectance": {"wavelength_nm": 480, "reflectance_percent": 38}, "interband_ε2": {"0.5 eV": 15, "0.75 eV": 4.3, "1 eV": 2.8, "1.25 eV": 6.0, "1.5 eV": 11, "2 eV": 12, "3 eV": 8.0, "5 eV": 4.0}, "plasmonic_quality_−ε1/ε2_at_633_nm": 0.07, "colour_CIELAB": {"L*": 70, "a*": 5, "b*": 3, "C*": 5}, "sunlight_absorbed_by_an_opaque_piece_percent": 58, "daylight_through_a_10_nm_film_percent": 41, "absorption_of_a_small_sphere_in_water_um2_per_um3": {"400 to 700 nm": 24, "700 to 1350 nm": 6.0}, "mean_interband_ε2_from_800_to_2500_nm": 6.3}, "ground_state": {"method": "r²SCAN", "program": "dft", "energy_above_hull_meV_per_atom": 0, "magnetic_order": "ferromagnetic"}, "notes_on_the_results": {"notes": ["The mean ε₁ first rises through zero at 0.93 eV, but with an ε₂ of 3.7 that is too damped to count as a plasmon. With such a loss a zero counts only if its width is under a fifth of its energy, and this one's width is 0.19 eV, which depends on the assumed damping. The lowest zero that is sharp, or has little loss, is the plasmon at 7.88 eV.", "Up to 8 eV, the mean ε₂ of the transitions between bands has local peaks of 19 at 1.8 eV and 7.0 at 3.8 eV. It is already over 1 at 0.3 eV, the lowest energy that is looked at, so no onset is given. A clear window, in which it stays under 1 just above the plasmon, is looked for only where the plasmon lies under 5 eV.", "Between 0.5 and 5 eV, a small sphere of it in water absorbs with its most prominent peak at 0.86 eV, where its cross-section for each volume is 21 μm² per μm³ and ε is −2.9 + 4.3i. By 5 eV that cross-section has risen further, to 109. The sphere's plasmon needs ε₁ near −3.5 and a small ε₂."]}, "run_times": {"this_property": ["r²SCAN single point with independent-particle optics (9 atoms, 8×8×8 k-mesh, 160 bands, k·p interpolation between the k-points, spin-polarised): 2.5 min on 4 vCPUs (AMD EPYC)."]}}